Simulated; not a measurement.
{"formula": "LaVO4", "space_group": "P2_1/c", "property": "a first look at the phonon spectrum and its stability", "method": {"name": "harmonic phonons in a learned potential, starting from the crystal as relaxed in r²SCAN", "program": "the learned potential PET-OMat", "settings": {"potential": "PET-OMat"}, "run_in": "PET-OMat", "by_quantity": ["standard entropy: PET-OMat, harmonic, on a structure that the potential relaxed and DFT didn't, at 298 K", "heat capacity: PET-OMat, harmonic, at constant volume, on a structure that the potential relaxed and DFT didn't, at 298 K", "highest phonon at Γ without LO–TO splitting: PET-OMat, harmonic, on a structure that the potential relaxed and DFT didn't"], "in_general": "The potential, and not DFT, relaxes the crystal. Force constants come from moving each atom in a supercell. A potential has no electric fields or spins, so the LO–TO splitting is missing. In PET-MAD, 14 of 217 non-magnetic crystals known at room temperature have imaginary modes, and nine in ten of the stable ones' entropies lie within 8% of measured ones (CRC Handbook; Robie and Hemingway, 1995). The potential gives the forces, and no DFT is run. Our own scripts relax the crystal, and find the force constants and frequencies at the calculated wavevectors. phonopy interpolates, and the scripts sum over its modes."}, "notes": ["Dispersion: every mode's frequency in cm⁻¹ along three lines from Γ, in the reciprocal axes of the conventional cell, up to the wave that doubles the primitive cell. A point with * is interpolated."], "caution": "Some of these results are doubtful; see the notes after them.", "structure": {"cell": {"a": 6.724, "b": 7.29, "c": 8.4, "beta": 125.73}, "sites": [["La", "4e", 0.1756, 0.1564, 0.2781], ["V", "4e", 0.3138, 0.6649, 0.1988], ["O", "4e", 0.1116, 0.6562, 0.6141], ["O", "4e", 0.1814, 0.0016, 0.7541], ["O", "4e", 0.3424, 0.6054, 0.0181], ["O", "4e", 0.391, 0.2202, 0.1183]], "relaxed_in": "r²SCAN", "starting_structure": "a measured one from the Crystallography Open Database"}, "values": {"has_no_imaginary_phonon_by_a_learned_potential": true, "lowest_optical_phonon_at_Γ_(negative_if_imaginary)_by_a_learned_potential_in_cm⁻¹": 66, "highest_phonon_at_Γ_without_the_LO_shift_by_a_learned_potential_in_cm⁻¹": 863, "lowest_phonon_among_the_waves_that_double_the_cell_(negative_if_imaginary)_by_a_learned_potential_in_cm⁻¹": 46, "most_imaginary_phonon_(negative_or_0_if_there_is_none)_by_a_learned_potential_in_cm⁻¹": 0, "top_of_the_phonon_spectrum_by_a_learned_potential_in_cm⁻¹": 915, "mean_phonon_frequency_by_a_learned_potential_in_cm⁻¹": 351, "ratio_of_the_lowest_phonon_gap's_upper_edge_to_its_lower_(1_if_there_is_no_gap)_by_a_learned_potential": 1.6, "zero-point_energy_by_a_learned_potential_in_meV_per_atom": 65.3, "vibrational_entropy_at_298_K_by_a_learned_potential_in_J/(K·mol_of_atoms)": 22.8, "harmonic_heat_capacity_at_298_K_by_a_learned_potential_in_J/(K·mol_of_atoms)": 19.1}, "notes_on_the_results": {"notes": ["Harmonic phonons in the learned potential PET-OMat, which learned PBE, from moving each atom in a supercell at least 13 Å across. The potential itself relaxed the crystal, to 14.34 Å³ per atom, and every value here is for that structure, which DFT didn't relax. The potential has no electric fields, so a polar insulator's LO–TO splitting is missing, and the top of its spectrum may be too low. PET-OMat learned the oxides and fluorides of V with a Hubbard U.", "Stability: no mode is imaginary at the wavevectors that were calculated. Between them the interpolation dips to 35i cm⁻¹ in a few modes, which is probably its own error.", "At Γ the optical modes are at 66, 67, 74, 79, 89, 95, 98, 102, 111, 120, 124, 130, 133, 140, 144, 146, 147, 150, 155, 158, 160, 175, 181, 182, 185, 202, 206, 215, 220, 224, 235, 241, 246, 271, 280, 286, 294, 306, 313, 326, 328, 342, 345, 361, 368, 373, 377, 397, 403, 406, 411, 416, 456, 752, 755, 759, 771, 776, 776, 787, 803, 814, 816, 820, 825, 832, 837, 846 and 863 cm⁻¹. The whole spectrum's top is 915 cm⁻¹.", "On the zone's boundary, where a wave doubles the cell, the lowest mode at each point is 46 cm⁻¹ at q = (0, 0, 1/2), 48 cm⁻¹ at q = (0, 1/2, 0), 56 cm⁻¹ at q = (0, 1/2, 1/2), 56 cm⁻¹ at q = (1/2, 0, 1/2), 59 cm⁻¹ at q = (1/2, 0, 0), 67 cm⁻¹ at q = (1/2, 1/2, 1/2) and 68 cm⁻¹ at q = (1/2, 1/2, 0). The softest has 66% of its kinetic energy on La, 20% on O and 14% on V, and moves the atoms mostly along a. Here q is in the reciprocal axes of the conventional cell.", "Branches, with each element's share of their kinetic energy: 56 from 0 to 466 cm⁻¹ (64% O, 21% La, 14% V); 16 from 746 to 915 cm⁻¹ (75% O, 25% V). The gap between them is 280 cm⁻¹ wide, and the frequency of its upper edge is 1.60 times that of its lower edge.", "The mean frequency is 351 cm⁻¹. By element it is 112 for La, 403 for V and 398 for O. At 298 K the root-mean-square displacement along one axis, averaged over all directions, is 0.126 Å for La, 0.118 Å for V and 0.140 Å for O. No displacement here counts as a value, and each may be far off, since they rest on the longest waves, which the interpolation makes too soft.", "The zero-point energy is 65.3 meV per atom, and the vibrational free energy, with it, is 31 meV per atom at 298 K, −65 at 600 K and −249 at 1000 K. At 298 K the entropy is 22.8 and the heat capacity at constant volume 19.1 J/(K·mol of atoms), which is 77% of 3R. These leave out anharmonicity, thermal expansion and any part of the electrons or spins.", "Along (ζ, 0, 0), ζ = 0: 0 (×3), 66, 67, 74, 79, 89, 95, 98, 102, 111, 120, 124, 130, 133, 140, 144, 146, 147, 150, 155, 158, 160, 175, 181, 182, 185, 202, 206, 215, 220, 224, 235, 241, 246, 271, 280, 286, 294, 306, 313, 326, 328, 342, 345, 360, 368, 373, 377, 397, 403, 406, 411, 416, 456, 752, 755, 759, 771, 776, 776, 787, 803, 814, 816, 820, 825, 832, 837, 846, 863; ζ = 1/4*: 25i, 36, 57, 62, 69, 82, 84, 90, 99, 101, 109, 110, 123, 128, 138, 139, 139, 143, 151, 151, 155, 166, 169, 173, 184, 185, 191, 192, 198, 204, 209, 213, 221, 237, 239, 248, 272, 287, 297, 303, 304, 321, 333, 334, 340, 351, 353, 355, 371, 375, 382, 387, 408, 415 (×2), 463, 750, 755, 758, 765, 774, 787, 791, 796, 799, 805, 824, 830, 837, 852, 874, 881; ζ = 1/2: 59, 61, 65, 72, 82, 86, 90, 97, 99, 112, 115, 116, 126, 131, 133, 140, 148, 150, 150, 153, 156, 169, 174, 176, 186, 189, 192, 194, 198, 204, 205, 220, 231, 233, 238, 260, 267, 295, 295, 297, 321, 329, 334, 337, 342, 347, 348, 362, 365, 371, 371, 374, 411, 413, 414, 466, 750, 755, 759, 765, 771, 779, 793, 796, 809, 817, 823, 827, 840, 842, 884, 915.", "Along (0, ζ, 0), ζ = 0: as above; ζ = 1/4*: 22, 32, 52, 55, 70, 74, 82, 83, 97, 102, 103, 106, 121, 123, 132, 133, 139, 142, 145, 148, 149, 154, 168, 169, 180, 189, 190, 193, 198, 201, 215, 220, 228, 236, 240, 246, 268, 272, 292, 307, 312, 313, 326, 332, 342, 350, 362, 365, 375, 377, 388, 394, 409, 411, 427, 451, 758, 762, 768, 776, 780, 781, 790, 797, 800, 820, 820, 825, 841, 846, 847, 876; ζ = 1/2: 48 (×2), 59 (×2), 72 (×2), 95 (×2), 101 (×2), 107 (×2), 120 (×2), 135 (×2), 136 (×2), 142 (×2), 151 (×2), 172 (×2), 192 (×2), 196 (×2), 201 (×2), 213 (×2), 233 (×2), 243 (×2), 267 (×2), 307 (×2), 318 (×2), 333 (×2), 345 (×2), 360 (×2), 372 (×2), 389 (×2), 412 (×2), 439 (×2), 763 (×2), 774 (×2), 784 (×2), 793 (×2), 820 (×2), 828 (×2), 841 (×2), 870 (×2).", "Along (0, 0, ζ), ζ = 0: as above; ζ = 1/4*: 27, 33, 50, 56, 68, 78, 79, 83, 91, 99, 100, 112, 120, 132, 134, 138, 143, 148, 148, 152, 153, 158, 162, 172, 177, 179, 186, 189, 201, 209, 210, 215, 221, 232, 233, 237, 280, 280, 291, 295, 303, 324, 325, 339, 345, 350, 350, 359, 378, 380, 394, 396, 411, 413, 425, 450, 751, 752, 759, 766, 776, 789, 793, 805, 808, 818, 828, 828, 836, 840, 858, 874; ζ = 1/2: 46 (×2), 61 (×2), 79 (×2), 80 (×2), 91 (×2), 108 (×2), 128 (×2), 141 (×2), 148 (×2), 153 (×2), 156 (×2), 169 (×2), 179 (×2), 195 (×2), 201 (×2), 213 (×2), 217 (×2), 228 (×2), 283 (×2), 298 (×2), 311 (×2), 331 (×2), 354 (×2), 366 (×2), 371 (×2), 396 (×2), 413 (×2), 436 (×2), 749 (×2), 763 (×2), 780 (×2), 808 (×2), 816 (×2), 829 (×2), 845 (×2), 875 (×2)."], "on_the_method": {"caveats": ["Stability: no mode is imaginary at the wavevectors that were calculated. Between them the interpolation dips to 35i cm⁻¹ in a few modes, which is probably its own error."]}}, "run_times": {"this_calculation": ["The learned potential PET-OMat, relaxation, and finite-displacement phonons in a supercell (192 atoms, 144 displacements): 63 s on 4 vCPUs (Intel Xeon).", "phonopy, phonon spectrum and thermal properties from given force constants (24 atoms): 4 s on 4 vCPUs (Intel Xeon).", "phonopy, phonon dispersion from given force constants (24 atoms): 2 s on 4 vCPUs (Intel Xeon).", "Together these used 4.6 vCPU-minutes."]}}